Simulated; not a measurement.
{"formula": "BiGa2Al(BO3)4", "space_group": "C2", "property": "Pockels effect", "method": {"name": "r²SCAN perturbation theory for χ⁽²⁾, the Raman tensors, the Born charges and the vibrations at Γ, in a clamped cell at 0 K and at low optical frequency", "program": "The DFT code, with our own scripts for combining those by Veithen, Gonze and Ghosez's formula", "known_error": "In our tests on ten bulk crystals with gaps over 1.5 eV in r²SCAN, a main entry was typically 16% from the measured one and 0.6 to 1.3 times it, but three or four times off against films of AlN and GaN, and other entries were rougher."}, "notes": ["r is in Voigt's notation, with x along a, y along b and z normal to both. Symmetry gives the entries that aren't listed, and all change sign in the inverted crystal.", "Each largest value is over all polarisations of the light and directions of the field. The field's sense, which isn't given, is the one that makes r positive, and its parts' signs follow that.", "A field E changes the refractive index n by −n³rE/2.", "The electrons' and the ions' parts are given for the six largest entries only.", "Where a cation has a lone pair, as Pb, Bi and Sn can, r²SCAN can greatly overstate the polar distortion, as it did in PbTiO₃ and Sn₂P₂S₆.", "The tests that give the known error had no compound of Bi.", "The values leave out spin–orbit coupling.", "The remaining notes are on the crystal's structure and ground state.", "With spin–orbit coupling a gap in r²SCAN is usually too narrow, so it needn't be nearer the real one than the gap without."], "values": {"largest_r_pm_per_V": 1.42, "largest_n3r_pm_per_V": 10.4, "largest_n3r_over_the_permittivity_along_the_field_pm_per_V": 0.87, "of_the_largest_r": {"light_polarised": "along b", "field": "along b", "electrons_part_pm_per_V": 0.99, "ions_part_pm_per_V": 0.43, "clamped_permittivity_along_the_field": 11.9, "vibrations_that_give_most": [{"frequency_cm-1": 356, "part_pm_per_V": 0.22, "kinetic_energy": "74% on O and 14% on Al"}, {"frequency_cm-1": 437, "part_pm_per_V": 0.14, "kinetic_energy": "60% on O and 26% on Al"}, {"frequency_cm-1": 263, "part_pm_per_V": -0.12, "kinetic_energy": "69% on O and 24% on Ga"}]}, "r_pm_per_V": {"r22": -1.42, "r61": 0.86, "r12": 0.79, "r43": 0.74, "r41": -0.68, "r52": -0.61, "r32": 0.48, "r63": -0.43}, "electrons_parts_pm_per_V": {"r22": -0.99, "r61": 0.57, "r12": 0.58, "r43": 0.48, "r41": -0.48, "r52": -0.48}, "ions_parts_pm_per_V": {"r22": -0.43, "r61": 0.28, "r12": 0.22, "r43": 0.26, "r41": -0.21, "r52": -0.14}, "refractive_indices_for_light_polarised": {"at θ = 43° from z and φ = 0° from x": 1.84, "at θ = 47° from z and φ = 180° from x": 1.932, "along b": 1.938}}, "structure": {"cell": {"a": 7.351, "b": 9.45, "c": 6.007, "beta": 113.42}, "sites": [["Bi", "2a", 0, -0.0005, 0], ["Ga", "4c", 0.2248, 0.2219, 0.5557], ["Al", "2a", 0, 0.554, 0], ["B", "2b", 0, 0.4998, 0.5], ["B", "2b", 0, 0.9442, 0.5], ["B", "4c", 0.222, 0.2776, 0.0556], ["O", "2b", 0, 0.0896, 0.5], ["O", "2b", 0, 0.3535, 0.5], ["O", "4c", 0.0672, 0.5717, 0.3461], ["O", "4c", 0.0919, 0.8763, 0.3731], ["O", "4c", 0.1719, 0.2013, 0.2169], ["O", "4c", 0.1975, 0.421, 0.0286], ["O", "4c", 0.1999, 0.7031, 0.0842]], "relaxed_in": "r²SCAN", "starting_structure": "a calculated one from the Materials Project"}, "ground_state": {"method": "r²SCAN", "program": "dft", "energy_above_hull_meV_per_atom": 8, "magnetic_order": "none"}, "notes_on_the_results": {"notes": ["The electrons' response keeps r²SCAN's own gap, which is about 4.8 eV on its k-mesh, though a mesh can miss the band edges. The cell is clamped, as above its acoustic resonances, so the part that a piezoelectric strain adds is left out.", "The product n³r is largest for about the same light and field as r.", "The ratio of n³r to the clamped permittivity along the field is largest for about the same light and field as r.", "The remaining notes are on the crystal's structure and ground state.", "Without spin–orbit coupling, a wide gap in r²SCAN of an oxide of Bi is typically within about 10% of the measured edge of absorption."]}, "run_times": {"this_property": ["r²SCAN DFPT Raman tensors and χ⁽²⁾ with their ground state (20 atoms, 3×3×3 k-mesh, further k-points of its own for the field's response): 74 s on 16 vCPUs (Intel Xeon).", "r²SCAN DFPT Γ-point phonons, permittivity and Born charges with their ground state (20 atoms, 45 k-points, further k-points of its own for the field's response): 74 s on 16 vCPUs (Intel Xeon).", "Together these used 39 vCPU-minutes."]}}